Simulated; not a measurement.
{"formula": "K2CdZnCl6", "space_group": "R-3", "property": "effective masses", "method": {"name": "r²SCAN+rVV10 without spin–orbit coupling or phonons, as the bare bands' conductivity masses, averaged over each edge's carriers at 300 K", "program": "The DFT code and BoltzTraP2 26.3.1", "known_error": "In our tests against HSE06 with spin–orbit coupling, r²SCAN's mean masses were 8% off for the electrons of 12 semiconductors and 13% off for the holes of nine, which were mostly too light."}, "notes": ["A carrier's mass is the harmonic mean over directions.", "The distance to the next band is the least at one k-point, among the states within 0.1 eV of the edge.", "Spin–orbit coupling splits a degenerate valence top, and can make the holes' density-of-states mass lighter.", "The remaining notes are on the crystal's structure and ground state.", "The gap of a halide in r²SCAN+rVV10 is typically 25 to 35% too narrow, by our tests."], "values": {"electron_mass_mₑ": 0.39, "electron_masses_by_direction_mₑ": {"in the ab plane": 0.41, "along c": 0.35}, "electron_density_of_states_mass_mₑ": 0.38, "effective_density_of_conduction_states_at_300_K_per_cm3": 6e+18, "conduction_bottom_at": "Γ", "distance_to_the_next_conduction_band_eV": 3.37, "hole_mass_mₑ": 1.2, "hole_masses_by_direction_mₑ": {"in the ab plane": 1.4, "along c": 0.87}, "hole_density_of_states_mass_mₑ": 5.3, "effective_density_of_valence_states_at_300_K_per_cm3": 3.1e+20, "valence_top_at": "Γ", "distance_to_the_next_valence_band_eV": 0.0}, "structure": {"cell": {"a": 7.104, "c": 16.903}, "sites": [["K", "6c", 0, 0, 0.2521], ["Cd", "3a", 0, 0, 0], ["Zn", "3b", 0, 0, 0.5], ["Cl", "18f", 0.0126, 0.4424, 0.2483]], "relaxed_in": "r²SCAN+rVV10", "starting_structure": "a calculated one from the Alexandria database"}, "ground_state": {"method": "r²SCAN+rVV10", "program": "dft", "energy_above_hull_meV_per_atom": 39, "magnetic_order": "none"}, "notes_on_the_results": {"notes": ["Two bands meet at the valence top, to within 5 meV."]}, "run_times": {"this_property": ["r²SCAN+rVV10 single point with band energies (10 atoms, 50 k-points, bands at 40 k-points): 16 s on 4 vCPUs (Intel Xeon).", "r²SCAN+rVV10 single point with band energies, 5 runs (10 atoms, 50 k-points): from 5 s (bands at 256 k-points) to 23 s (bands at 320 k-points) on 16 vCPUs, summing to 80 s.", "BoltzTraP2, band interpolation and Boltzmann transport (10 atoms, 6 bands, 812 irreducible k-points): 25 s on 4 vCPUs (AMD EPYC).", "Together these used 24 vCPU-minutes."]}}